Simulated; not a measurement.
{"conductor": "MoSi2 (C11b)", "grain_boundary": "asymmetric 60° boundary (-9 3 4)/(-5 -1 20)", "guest": "N", "series": ["3.32 guests per nm² at the asymmetric 60° boundary (-9 3 4)/(-5 -1 20) of MoSi2 (C11b)"], "method_of_the_energies": "Plane-wave PAW DFT in our DFT code, at 0 K, without vibrations or spin–orbit coupling. The periodic cell has 305 atoms, and two boundaries about 17 Å apart, which an inversion makes alike. r²SCAN relaxed its atoms (to 0.015 eV/Å, on a coarser mesh, and without the program's test for saddles) and its third vector. The energies are single points on a mesh of 16 k-points in the whole zone, in a single layer along the normal, with a Gaussian smearing of 0.15 eV extrapolated to none, and with the search for lower electronic states on. Those in PBEsol and RPBE are on r²SCAN's structures, scaled evenly to each method's own bulk volume. The plane waves fade out smoothly around 540 eV in r²SCAN, 510 eV in PBEsol and 510 eV in RPBE. The segregation energy is the mean cost of moving a guest to the boundary from the perfect crystal, so a negative one favours the boundary. In the perfect crystal the guest is taken as an added atom, and has the lowest of 3 forms that r²SCAN relaxed, in holes that a learned potential proposed. That cell is fixed, and has 288 sites and 36 k-points. Any of the host's formula units that are gained or lost count at the bulk's energy. The clean boundary has the same cutoffs and k-points.", "method_of_the_resistance": "Landauer transmission at zero bias between two semi-infinite perfect crystals, from plane-wave PAW DFT in our DFT code, in r²SCAN, PBEsol and LAK (the meta-GGA of Lebeda, Aschebrock and Kümmel), all on one structure. The junction's potential comes from a slab of 514 atoms, with about 20 Å or more of each crystal, k-points that span 38 Å or more, a Gaussian smearing of 0.1 eV and no search for lower electronic states. Each crystal's potential comes from a bulk run of its own. The plane waves fade out smoothly around 540 eV in r²SCAN, 510 eV in PBEsol and 570 eV in LAK. The conductance per area, G, is averaged over the electrons' energies at 300 K, with the atoms at rest, and is summed over 114 inequivalent k-points in r²SCAN, on a fixed mesh of 16×14. With G₁ and G₂ the perfect crystals' ballistic conductances, the specific resistance is 1/G − (1/G₁ + 1/G₂)/2, a formula that takes the arriving electrons' directions to be randomised. 1 fΩ m² is 10⁻¹⁵ Ω m². The junction is one boundary of the periodic cell, cut midway to the next on each side, and not relaxed again. The program's second, refined self-consistent run was left out.", "structure_found_by": "The clean boundary is the lowest that r²SCAN relaxed after a search on learned potentials. Each of its repeats was given 4 guests. 4 independent searches, and one more from their best, made 7,681 trials on the learned PET-MAD-XS, many with annealing, that varied the guests' places and the host's atoms. The learned PET-MAD ranked the best, and another learned potential annealed the lowest again. r²SCAN relaxed 21 candidates, and this is the lowest that ended soundly, as the relaxation's mesh ranked them. No larger repeat was tried, and the search kept the boundary to a layer about 10 Å thick. The host could rebuild, so the added resistance includes any change of the host's own form, and the segregation energy any gain that the clean boundary's search had missed.", "tests": "For three lone O and C atoms at such boundaries in Ru and Cu, finer meshes at the boundary changed the segregation energy by at most 0.025 eV (2.5%). A finer sum over k-points, with 15 Å of each crystal in place of 11, changed the added resistance by at most 3% of itself. Thicker grains weren't tested with a guest. Without one, grains about 1.7 times as thick changed the resistance by 7% in MoSi2, by 4% in Cu and by under 2% in seven other conductors. On 15 ordered grain boundaries in 11 conductors, 25 Å of each crystal in the slab changed the resistance by at most 0.5%. As a second code, SIESTA with TBtrans repeated 21 of our smaller general boundaries and faults in PBEsol, on the same structures and by the same formula. Of those, 9 had guests, and all were drawn at random. Our DFT code's whole resistance differed from SIESTA's by a median 0.9%, and by at most 19%.", "lab_check": "We found no usable measurement of what a known amount of an impurity adds to a boundary's resistance. On elemental metals' clean boundaries this method missed its lab check, as in earlier studies, since real polycrystals resisted up to several times as much. These energies haven't been compared with measurements.", "geometry": {"chosen": "At random, from the boundaries with unlike planes on the two sides that fit a small periodic cell, are turned by over 15° and lie over 10° from a symmetric one. It stands for a general boundary, but isn't a draw from a real film's.", "lower grain": {"plane": "(-9 3 4)", "along_x": "[-1 -3 0]"}, "upper grain": {"plane": "(-5 -1 20)", "along_x": "[-3 -5 -1]"}, "disorientation_deg": 60, "that_smallest_equivalent_rotation's_axis_from_the_boundary's_normal_deg": 64, "largest_strain_of_either_grain_in_the_plane_percent": 0.14, "r²SCAN_lattice_constants_A": [3.202, 3.202, 7.818]}, "doubts": ["Some of these results are doubtful; see the notes after them."], "guests_per_nm2": 3.32, "segregation_energy_eV": {"r²SCAN": -3.5, "PBEsol": -3.11, "RPBE": -2.99}, "resistance": {"r²SCAN": {"specific_resistance_fOhm_m2": 29.8, "conductance_per_fOhm_m2": 0.02656, "perfect_crystal's_ballistic_conductance_per_fOhm_m2": {"lower grain": 0.117, "upper grain": 0.138}, "percent_of_channels_reflected": {"lower grain": 77.4, "upper grain": 80.8}, "percent_that_must_reflect_for_want_of_a_channel_at_the_same_wavevector_of_this_cell": {"lower grain": 25.0, "upper grain": 36.0}, "change_in_the_resistance_on_every_other_k_point_percent": 1.5}, "PBEsol": {"specific_resistance_fOhm_m2": 25.4, "conductance_per_fOhm_m2": 0.03082, "perfect_crystal's_ballistic_conductance_per_fOhm_m2": {"lower grain": 0.129, "upper grain": 0.157}, "percent_of_channels_reflected": {"lower grain": 76.1, "upper grain": 80.4}, "percent_that_must_reflect_for_want_of_a_channel_at_the_same_wavevector_of_this_cell": {"lower grain": 18.0, "upper grain": 32.0}, "change_in_the_resistance_on_every_other_k_point_percent": -6.4}, "LAK": {"specific_resistance_fOhm_m2": 37.3, "conductance_per_fOhm_m2": 0.02165, "perfect_crystal's_ballistic_conductance_per_fOhm_m2": {"lower grain": 0.105, "upper grain": 0.121}, "percent_of_channels_reflected": {"lower grain": 79.5, "upper grain": 82.1}, "percent_that_must_reflect_for_want_of_a_channel_at_the_same_wavevector_of_this_cell": {"lower grain": 34.0, "upper grain": 42.0}, "change_in_the_resistance_on_every_other_k_point_percent": 12.3}}, "its_range_across_methods_as_percent_of_their_mean": 38.7, "resistivity_that_one_such_boundary_across_a_line_every_10_nm_would_add_uOhm_cm": {"r²SCAN": 298, "PBEsol": 254, "LAK": 373}, "the_clean_boundary": {"r²SCAN_energy_J_m2": 1.73, "specific_resistance_fOhm_m2": {"r²SCAN": 21.0, "PBEsol": 18.4, "LAK": 26.2}}, "added_resistance": {"fOhm_m2": {"r²SCAN": 8.8, "PBEsol": 6.9, "LAK": 11.1}, "as_percent_of_the_clean": {"r²SCAN": 41.6, "PBEsol": 37.6, "LAK": 42.6}, "agreement": "Every method has the resistance rise.", "fOhm_m2_on_every_other_k_point": {"r²SCAN": 9.0, "PBEsol": 6.0, "LAK": 12.6}}, "the_boundary": {"about": "In r²SCAN, against the perfect crystal with as many atoms. An atom is disturbed if its dozen or so nearest neighbours lie, as a root mean square, over 0.26 Å from their places on either side, where one of the wrong element counts as missing. Those counts, the distances and the holes are of the host's atoms alone. A guest's neighbours reach to 1.25 times its shortest bond to another element, allowing for the atoms' sizes.", "guests": [{"height_over_the_boundary's_plane_A": -0.9, "neighbours_A": [["Si", 1.74], ["Mo", 2.04], ["Mo", 2.16], ["Mo", 2.23], ["Mo", 2.31]], "Voronoi_volume_A3": 10.9}, {"height_over_the_boundary's_plane_A": -0.3, "neighbours_A": [["Si", 1.76], ["Si", 1.83], ["Si", 1.84], ["Si", 1.88]], "Voronoi_volume_A3": 9.4}, {"height_over_the_boundary's_plane_A": 1.2, "neighbours_A": [["Si", 1.74], ["Mo", 2.12], ["Mo", 2.15], ["Mo", 2.22], ["Mo", 2.25]], "Voronoi_volume_A3": 10.6}, {"height_over_the_boundary's_plane_A": 1.8, "neighbours_A": [["Si", 1.76], ["Si", 1.81], ["Si", 1.87], ["Si", 1.95]], "Voronoi_volume_A3": 9.5}], "the_guest_in_the_bulk": {"sort": "an added atom", "neighbours_A": [["Si", 1.75], ["Si", 1.75], ["Mo", 2.05], ["Mo", 2.05]], "Voronoi_volume_A3": 8.5}, "with_the_guests": {"repeat's_area_A2": 120.6, "excess_volume_A3_per_A2": 0.39, "disturbed_atoms_per_nm2": 39.8, "thickness_of_their_layer_A": 7.3, "change_in_pairs_within_2.92_A_per_nm2": {"Si–Si": -2.5, "Si–Mo": -18.2, "Mo–Mo": 0.8}, "shortest_distances_A": {"Si–Si": {"here": 2.22, "in_the_bulk": 2.58}, "Si–Mo": {"here": 2.35, "in_the_bulk": 2.6}, "Mo–Mo": {"here": 2.63, "in_the_bulk": 3.2}}, "roomiest_hole's_distance_to_its_atoms_A": {"here": 2.11, "in_the_bulk": 1.73}}, "clean": {"repeat's_area_A2": 120.6, "excess_volume_A3_per_A2": 0.3, "disturbed_atoms_per_nm2": 37.3, "thickness_of_their_layer_A": 6.8, "change_in_pairs_within_2.92_A_per_nm2": {"Si–Si": -2.5, "Si–Mo": -14.9, "Mo–Mo": 0.8}, "shortest_distances_A": {"Si–Si": {"here": 2.27, "in_the_bulk": 2.58}, "Si–Mo": {"here": 2.43, "in_the_bulk": 2.6}, "Mo–Mo": {"here": 2.59, "in_the_bulk": 3.2}}, "roomiest_hole's_distance_to_its_atoms_A": {"here": 2.07, "in_the_bulk": 1.73}}}, "structure": {"repeat_in_the_plane_A": [[10.1225, 0.0, 0.0], [1.0175, 11.9165, 0.0]], "lower_crystal": {"fills_the_heights_below_A": 0.0, "vectors_A": [[10.1225, 0.0, 0.0], [1.0175, 11.9165, 0.0], [2.0227, -4.0297, 0.3325]], "atoms_A": [["Mo", 2.027, 6.045, -0.499], ["Si", 2.028, 8.631, -0.053], ["Si", 2.029, 11.172, 0.385]]}, "atoms_between_A": [["Si", 9.114, 3.286, 0.041], ["Mo", 7.088, 9.901, 0.173], ["Si", 4.053, 4.604, 0.277], ["Si", 2.032, 11.17, 0.386], ["Mo", 9.115, 5.871, 0.499], ["Si", 6.07, 0.571, 0.615], ["Si", 4.051, 7.147, 0.723], ["Mo", 1.017, 1.845, 0.818], ["Si", 9.112, 8.454, 0.958], ["Si", 6.073, 3.116, 1.045], ["Mo", 4.055, 9.729, 1.177], ["Si", 1.016, 4.432, 1.276], ["Si", 9.112, 10.998, 1.389], ["Mo", 6.075, 5.703, 1.492], ["Si", 3.037, 0.396, 1.608], ["Si", 1.019, 6.98, 1.723], ["Mo", 8.096, 1.668, 1.808], ["Si", 6.074, 8.288, 1.953], ["Si", 3.043, 2.942, 2.038], ["Mo", 1.017, 9.558, 2.171], ["Si", 8.106, 4.26, 2.257], ["Si", 6.075, 10.821, 2.396], ["Mo", 3.037, 5.538, 2.485], ["Si", 0.013, 0.216, 2.571], ["Si", 8.102, 6.801, 2.726], ["Mo", 5.061, 1.494, 2.825], ["Si", 3.037, 8.116, 2.967], ["Si", 10.127, 2.767, 3.027], ["Mo", 8.097, 9.384, 3.169], ["Si", 5.05, 4.091, 3.291], ["Si", 3.03, 10.657, 3.394], ["Mo", 10.138, 5.366, 3.487], ["Si", 7.09, 0.042, 3.601], ["Si", 5.066, 6.638, 3.712], ["Mo", 2.026, 1.323, 3.802], ["Si", 10.117, 7.941, 3.973], ["Si", 7.077, 2.605, 3.991], ["Mo", 5.053, 9.215, 4.199], ["Si", 2.051, 3.924, 4.246], ["Si", 10.114, 10.497, 4.419], ["Mo", 7.092, 5.174, 4.453], ["Si", 5.032, 11.799, 4.593], ["Mo", 9.143, 1.159, 4.736], ["Si", 2.052, 6.47, 4.742], ["Si", 7.091, 7.741, 4.938], ["Si", 4.016, 2.438, 5.057], ["Si", 9.143, 3.757, 5.19], ["Mo", 2.015, 9.059, 5.19], ["Si", 7.102, 10.34, 5.392], ["Mo", 4.078, 5.012, 5.439], ["Si", 2.009, 11.647, 5.617], ["Si", 9.084, 6.289, 5.762], ["Mo", 6.018, 0.975, 5.773], ["Si", 1.009, 2.282, 5.978], ["Si", 4.036, 7.564, 6.027], ["Mo", 9.112, 8.871, 6.141], ["Si", 6.041, 3.571, 6.259], ["Si", 3.983, 10.165, 6.428], ["Mo", 1.032, 4.84, 6.444], ["Si", 8.039, 2.052, 6.648], ["Si", 6.099, 6.101, 6.676], ["Mo", 2.983, 0.906, 6.832], ["Si", 8.913, 11.416, 6.875], ["Si", 1.03, 7.39, 6.924], ["Mo", 6.077, 8.719, 7.128], ["Si", 3.094, 3.493, 7.237], ["Mo", 8.131, 4.565, 7.38], ["Si", 0.992, 10.043, 7.393], ["Si", 5.901, 11.343, 7.493], ["Mo", 10.088, 0.72, 7.808], ["N", 8.109, 8.391, 7.991], ["Si", 5.183, 1.945, 8.043], ["Mo", 3.024, 8.528, 8.181], ["Si", 10.294, 3.332, 8.184], ["Si", 2.732, 5.819, 8.299], ["Mo", 5.061, 4.516, 8.502], ["N", 8.275, 11.045, 8.605], ["Si", 10.102, 5.825, 8.632], ["Si", 8.105, 2.529, 8.82], ["Mo", 7.5, 6.649, 8.853], ["Si", 2.833, 11.062, 8.917], ["Si", 4.97, 7.04, 8.931], ["Si", 1.974, 1.638, 9.066], ["Mo", 10.097, 8.338, 9.163], ["Si", 7.568, 9.476, 9.237], ["Si", 5.012, 9.768, 9.322], ["Si", 9.901, 10.958, 9.456], ["Mo", 3.979, 0.375, 9.825], ["Si", 6.431, 0.042, 9.856], ["N", 2.035, 8.037, 10.022], ["Si", 9.608, 1.353, 10.187], ["Si", 3.961, 2.989, 10.271], ["Mo", 6.344, 2.368, 10.365], ["Si", 1.383, 3.621, 10.454], ["Mo", 9.015, 4.232, 10.486], ["Si", 6.494, 4.894, 10.587], ["N", 2.16, 10.687, 10.624], ["Si", 3.935, 5.482, 10.665], ["Mo", 1.429, 6.15, 10.782], ["Si", 8.996, 6.806, 10.942], ["Si", 6.454, 7.488, 11.02], ["Mo", 3.948, 8.033, 11.152], ["Si", 1.393, 9.151, 11.188], ["Si", 9.007, 9.395, 11.361], ["Mo", 6.484, 10.069, 11.453], ["Si", 3.884, 10.684, 11.542], ["Mo", 8.016, 0.078, 11.868], ["Si", 1.39, 11.576, 11.928], ["Si", 5.41, 0.732, 12.006], ["Si", 2.864, 1.34, 12.031], ["Si", 7.971, 2.648, 12.28], ["Mo", 0.383, 2.073, 12.288], ["Si", 5.421, 3.323, 12.454], ["Mo", 2.901, 3.938, 12.503], ["Si", 10.503, 4.615, 12.608], ["Si", 7.974, 5.222, 12.731], ["Mo", 5.453, 5.875, 12.831], ["Si", 2.926, 6.487, 12.931], ["Si", 10.536, 7.174, 13.015], ["Mo", 8.002, 7.81, 13.154], ["Si", 5.453, 8.434, 13.223], ["Si", 2.938, 9.077, 13.358], ["Mo", 10.541, 9.73, 13.475], ["Si", 8.004, 10.368, 13.581], ["Si", 5.444, 11.01, 13.732], ["Mo", 2.938, 11.664, 13.881], ["Si", 9.485, 0.411, 14.021], ["Si", 6.961, 1.041, 14.086], ["Mo", 4.427, 1.66, 14.199], ["Si", 1.936, 2.315, 14.31], ["Si", 9.487, 2.985, 14.435], ["Mo", 6.97, 3.607, 14.526], ["Si", 4.438, 4.238, 14.607], ["Si", 1.898, 4.893, 14.736], ["Mo", 9.501, 5.54, 14.829], ["Si", 6.971, 6.173, 14.916], ["Si", 4.438, 6.821, 15.051], ["Mo", 1.914, 7.467, 15.153], ["Si", 9.517, 8.094, 15.237], ["Si", 6.969, 8.748, 15.376], ["Mo", 4.449, 9.388, 15.481], ["Si", 1.924, 10.027, 15.589], ["Si", 9.5, 10.675, 15.738], ["Mo", 6.977, 11.315, 15.827], ["Si", 3.44, 0.041, 15.949], ["Si", 0.897, 0.7, 16.094], ["Mo", 8.481, 1.331, 16.194], ["Si", 5.957, 1.971, 16.277], ["Si", 3.425, 2.625, 16.425], ["Mo", 0.898, 3.266, 16.52], ["Si", 8.496, 3.902, 16.609], ["Si", 5.954, 4.548, 16.74], ["Mo", 3.43, 5.19, 16.831]], "upper_crystal": {"fills_the_heights_above_A": 16.88, "vectors_A": [[10.1225, 0.0, 0.0], [1.0175, 11.9165, 0.0], [2.5322, 1.9283, 0.3319]], "atoms_A": [["Mo", 3.43, 5.19, 16.831], ["Si", 2.417, 6.134, 19.057], ["Si", 1.421, 7.062, 21.244]]}}, "notes_on_the_results": {"doubts": ["The host has changed its form, which the added resistance includes. With the guests taken out again, r²SCAN relaxes it to 0.37 eV a repeat above the clean form, where it has 28.3 fΩ m² against the clean form's 21.0.", "This crystal has few states at its Fermi level, so a defect's energy settles slowly with the cell. Neither the bulk's cell nor the boundary's is shown to be large enough for the segregation energy.", "This conductor has so few channels that over a quarter find none across the boundary at the same wavevector of this repeat. A boundary with no short repeat may resist quite differently.", "In r²SCAN, PBEsol and LAK: a crystal has few channels. ", "In LAK: the sum over k-points may be over 5% off."]}, "run_times": ["search for the boundary's low forms, on the learned potentials PET-MAD-XS and PET-MAD, 5 runs: 6,740 to 6,975 s each on 32 vCPUs (AMD EPYC, Intel Xeon).", "anneals by molecular dynamics, and relaxations with a learned potential, and not DFT, 2 runs (299 to 305 atoms): 596 to 610 s each on one shared H100.", "r²SCAN relaxation of a form of the boundary, in our DFT code, 21 runs (299 to 305 atoms): 16 to 38 s each on one H100.", "r²SCAN single points of the grains' perfect crystals, in our DFT code, 2 runs (3 atoms): 8 to 13 s each on one H200.", "r²SCAN relaxation of the clean boundary, in our DFT code (297 atoms): 10 s on one H200.", "relaxations of the guest in the perfect crystal's holes, on the learned potential PET-MAD (289 atoms): 176 s on 32 vCPUs (Intel Xeon).", "r²SCAN relaxation of the guest in the perfect crystal, in our DFT code, 3 runs (289 atoms): 17 to 26 s each on one H100.", "r²SCAN single point of the perfect supercell, in our DFT code, 2 runs (288 atoms): 10 to 56 s each on one H100.", "r²SCAN single point of the guest in the perfect crystal, in our DFT code (289 atoms): 111 s on one H100.", "PBEsol relaxation of the bulk, in our DFT code (3 atoms): 36 s on 16 vCPUs (AMD EPYC).", "PBEsol single point of the guest in the perfect crystal, in our DFT code (289 atoms): 58 s on one H100.", "PBEsol single point of the perfect supercell, in our DFT code (288 atoms): 30 s on one H100.", "RPBE relaxation of the bulk, in our DFT code (3 atoms): 35 s on 16 vCPUs (AMD EPYC).", "RPBE single point of the guest in the perfect crystal, in our DFT code (289 atoms): 54 s on one H100.", "RPBE single point of the perfect supercell, in our DFT code (288 atoms): 33 s on one H100.", "r²SCAN single point of the bicrystal with its guests, in our DFT code (305 atoms): 137 s on one H100.", "PBEsol single point of the bicrystal with its guests, in our DFT code (305 atoms): 91 s on one H100.", "PBEsol single points of the grains' perfect crystals, in our DFT code (3 atoms): 12 s on one H200.", "RPBE single point of the bicrystal with its guests, in our DFT code (305 atoms): 65 s on one H100.", "RPBE single points of the grains' perfect crystals, in our DFT code (3 atoms): 14 s on one H200.", "r²SCAN single point of the bicrystal, in our DFT code (297 atoms): 120 s on one H200.", "PBEsol single point of the bicrystal, in our DFT code (297 atoms): 55 s on one H200.", "RPBE single point of the bicrystal, in our DFT code (297 atoms): 58 s on one H200.", "r²SCAN transmission in our DFT code, 2 runs (510 to 514 atoms): 1,375 to 1,411 s each on one H100.", "PBEsol transmission in our DFT code (514 atoms): 500 s on one H100.", "LAK transmission in our DFT code (514 atoms): 1,565 s on one H100.", "r²SCAN transmission in our DFT code (510 atoms): 483 s on one H200.", "PBEsol transmission in our DFT code (510 atoms): 429 s on one H200.", "LAK transmission in our DFT code (510 atoms): 513 s on one H200.", "r²SCAN relaxation of the boundary with its guests taken out again, in our DFT code (297 atoms): 16 s on one H100."]}